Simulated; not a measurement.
{"formula": "HgCdTe2", "space_group": "P-4m2", "property": "shifts of the vibrations at Γ with pressure", "method": {"name": "harmonic modes at Γ, from force constants by displacements in r²SCAN+rVV10, in cells with 1% less and more volume, with the shape and atoms relaxed", "program": "The DFT code, with our own scripts for the modes and their slopes", "known_error": "In our tests on 14 insulators without moments, half of 62 measured slopes, all under 10 cm⁻¹ per GPa, were met within 0.4, and nine in ten within 1.1."}, "notes": ["A Grüneisen parameter is −d ln ν/d ln V, and a slope is that times the frequency over the bulk modulus, both at zero pressure and 0 K.", "Under 50 cm⁻¹ neither a Grüneisen parameter nor a slope counts as a value, since a small error in the forces can change them much.", "In our tests, two codes' Grüneisen parameters differed by up to 0.15 for lines above 170 cm⁻¹, and mostly by up to 0.4 for those from 90 to 150, and none under 90 was compared. For a line near 90 cm⁻¹ that pressure softens fast, they were −5.9 and −4.4.", "Polar modes are taken at their transverse frequencies.", "The values leave out spin–orbit coupling.", "The remaining notes are on the crystal's structure and ground state.", "The ground state's two gaps alone don't show whether spin–orbit coupling has inverted the bands.", "With spin–orbit coupling a gap in r²SCAN+rVV10 is usually too narrow, unless the bands are inverted, so it needn't be nearer the real one than the gap without."], "caution": "The crystal's structure or ground state is in some doubt; see the notes after the results.", "values": {"highest_mode_slope_cm-1_per_GPa": 6.9, "highest_mode_gruneisen_parameter": 2.0, "least_gruneisen_parameter_of_modes_from_50_cm-1": 1.5, "modes": [{"frequency_cm-1": 20, "symmetry": "E", "allowed_in": "Raman and infrared", "gruneisen_parameter": null, "slope_cm-1_per_GPa": null, "kinetic_energy_and_motion": "Hg 37%, Cd 32%, Te 31%"}, {"frequency_cm-1": 99, "symmetry": "B2", "allowed_in": "Raman and infrared", "gruneisen_parameter": 1.6, "slope_cm-1_per_GPa": 3.8, "kinetic_energy_and_motion": "Hg 65%, Te 22%; stretches Hg–Te"}, {"frequency_cm-1": 119, "symmetry": "E", "allowed_in": "Raman and infrared", "gruneisen_parameter": 2.1, "slope_cm-1_per_GPa": 5.8, "kinetic_energy_and_motion": "Te 66%, Hg 26%; stretches Hg–Te"}, {"frequency_cm-1": 130, "symmetry": "A1", "allowed_in": "Raman", "gruneisen_parameter": 1.5, "slope_cm-1_per_GPa": 4.6, "kinetic_energy_and_motion": "Te 100%"}, {"frequency_cm-1": 134, "symmetry": "B2", "allowed_in": "Raman and infrared", "gruneisen_parameter": 1.7, "slope_cm-1_per_GPa": 5.4, "kinetic_energy_and_motion": "Cd 67%, Te 33%; stretches Cd–Te"}, {"frequency_cm-1": 148, "symmetry": "E", "allowed_in": "Raman and infrared", "gruneisen_parameter": 2.0, "slope_cm-1_per_GPa": 6.9, "kinetic_energy_and_motion": "Te 59%, Cd 40%; stretches Cd–Te"}], "bulk_modulus_GPa": 43, "percent_change_of_axes_for_1_percent_of_volume": {"a": 0.33, "c": 0.33}}, "structure": {"cell": {"a": 4.615, "c": 6.511}, "sites": [["Hg", "1a", 0, 0, 0], ["Cd", "1c", 0.5, 0.5, 0.5], ["Te", "2g", 0, 0.5, 0.2511]], "relaxed_in": "r²SCAN+rVV10", "starting_structure": "an ordered model of a disordered alloy, made by putting other elements into a structure from the Materials Project or the Crystallography Open Database and relaxing it with the learned potential PET-OMat"}, "ground_state": {"method": "r²SCAN+rVV10", "program": "dft", "energy_above_hull_meV_per_atom": 5, "magnetic_order": "none"}, "notes_on_the_results": {"notes": ["A separate calculation of its harmonic spectrum, by frozen waves, found no imaginary mode at its own wavevectors.", "The remaining notes are on the crystal's structure and ground state.", "In r²SCAN+rVV10, a gap as narrow as this crystal's is often half the real one, or less."]}, "run_times": {"this_property": ["r²SCAN+rVV10 relaxation in a fixed cell, 5 runs (4 atoms, 256 k-points): from 9 s (1 step) to 12 s (2 steps) on 4 vCPUs (AMD EPYC), summing to 50 s.", "r²SCAN+rVV10 finite-difference Γ-point phonons with their ground state, 4 runs (4 atoms): from 20 s (256 k-points) to 76 s (1,134 k-points) on 16 vCPUs (AMD EPYC), summing to 3.7 min.", "Together these used 62 vCPU-minutes."]}}